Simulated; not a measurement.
{"formula": "C2H3N3OS", "space_group": "P-1", "property": "refractive index and optical absorption", "method": {"name": "r²SCAN+rVV10 by independent particles, moved to HSE06's gap, without excitons, local fields, phonons or spin–orbit coupling", "program": "dft", "known_error": "In our tests on three crystals of molecules or rare-gas atoms the refractive index was 6 to 9% too high, partly because their relaxed cells are denser than the measured ones."}, "notes": ["Local fields, which are strong in a molecule or a molecular ion, would lower the index most along its bonds, and can halve the birefringence, though they hardly changed a carbonate's.", "The onsets rest on HSE06's gap, which is too narrow in such crystals, and leave out excitons, which lower a real edge and so take back much of that error, or reverse it. In our two tests, that gap lay 0.3 and 0.4 eV above the measured edge of absorption.", "The remaining notes are on the crystal's structure and ground state.", "In a crystal of molecules, the gap in r²SCAN+rVV10 was typically 35 to 45% narrower than by G₀W₀ in our tests."], "structure": {"cell": {"a": 6.952, "b": 10.033, "c": 10.452, "alpha": 64.95, "beta": 74.97, "gamma": 78.68}, "sites": [["C", "2i", 0.1125, 0.4834, 0.1804], ["C", "2i", 0.178, 0.0495, 0.523], ["C", "2i", 0.2305, 0.9057, 0.1055], ["C", "2i", 0.2619, 0.1102, 0.8624], ["C", "2i", 0.328, 0.4421, 0.9673], ["C", "2i", 0.3536, 0.8006, 0.5523], ["H", "2i", -0.0046, 0.3791, 0.3917], ["H", "2i", 0.0515, 0.9544, 0.743], ["H", "2i", 0.09, 0.434, 0.688], ["H", "2i", 0.06, 0.238, 0.9613], ["H", "2i", 0.1587, 0.7791, 0.3182], ["H", "2i", 0.2378, 0.6619, 0.8454], ["H", "2i", 0.3359, 0.6947, 0.2146], ["H", "2i", 0.4309, 0.3077, 0.5475], ["H", "2i", 0.475, 0.5905, 0.632], ["O", "2i", 0.1011, 0.1777, 0.4885], ["O", "2i", 0.2888, 0.1961, 0.7353], ["O", "2i", 0.4393, 0.4032, 0.8742], ["N", "2i", 0.0135, 0.4798, 0.3109], ["N", "2i", 0.1085, 0.601, 0.0621], ["N", "2i", 0.1285, 0.028, 0.1093], ["N", "2i", 0.1511, 0.1394, 0.9747], ["N", "2i", 0.1528, 0.9414, 0.6551], ["N", "2i", 0.2303, 0.5761, 0.9469], ["N", "2i", 0.2299, 0.7776, 0.2212], ["N", "2i", 0.2477, 0.8036, 0.6735], ["N", "2i", 0.4534, 0.6755, 0.5381], ["S", "2i", 0.2641, 0.3304, 0.1578], ["S", "2i", 0.3447, 0.9695, 0.4044], ["S", "2i", 0.3609, 0.9182, 0.9339]], "relaxed_in": "r²SCAN+rVV10", "starting_structure": "a measured one from the Crystallography Open Database"}, "values": {"refractive_index_at_long_wavelengths": 1.83, "electronic_permittivity": 3.35, "refractive_index_at_589_nm": 1.87, "refractive_index_at_589_nm_by_polarisation": {"at 23° from a": 1.54, "at 37° from b": 2.02, "at 32° from c": 2.02}, "birefringence_at_long_wavelengths": 0.44, "birefringence_at_589_nm": 0.48, "abbe_number": 27, "onset_of_direct_absorption_at_1_per_μm_eV": 4.5, "onset_above_band_gap_eV": 0.05, "onset_of_direct_absorption_at_10_per_μm_eV": 4.87, "direct_absorption_at_589_nm_per_μm": 0, "efficiency_of_an_ideal_solar_cell_0.5_μm_thick_by_direct_absorption_percent": 0.0}, "ground_state": {"method": "r²SCAN+rVV10", "program": "dft", "energy_above_hull_meV_per_atom": 181, "magnetic_order": "none"}, "notes_on_the_results": {"notes": ["Every transition is moved up by 0.91 eV, which makes the least direct gap 4.45 eV, as in HSE06. That is also its band gap.", "The transition across r²SCAN+rVV10's least direct gap, at Γ, is forbidden or nearly so: its Kane energy 2|p|²/m is under 0.01 eV. The first transition at that point whose mean Kane energy is 1 eV or more lies 0.55 eV higher.", "Some polarisation reaches 1 per μm at 4.48 eV, and at 4.77 eV all of them do, a spread of 0.29 eV. The first polarisation lies at 38° from c and the last at 25° from a, 86° apart.", "Up to 11 eV, the mean ε₂, smoothed by 0.1 eV, has peaks of 2.8 at 5.6 eV, 3.9 at 7.9 eV and 2.8 at 10.5 eV.", "The remaining notes are on the crystal's structure and ground state.", "Its volume ends 8% smaller than in the measured structure from which it began. The calculation leaves out thermal and zero-point expansion."]}, "run_times": {"this_property": ["HSE06 single point with band energies (60 atoms, 12 k-points, bands at 7 k-points): 61 s on 32 vCPUs (Intel Xeon).", "r²SCAN+rVV10 single point with independent-particle optics (60 atoms, 36 k-points, 264 bands, k·p interpolation between the k-points): 92 s on 16 vCPUs (Intel Xeon).", "r²SCAN+rVV10 single point with independent-particle optics (60 atoms, 36 k-points, 1 k-point for the optics, 93 empty bands): 73 s on 16 vCPUs (Intel Xeon).", "Together these used 77 vCPU-minutes."]}}